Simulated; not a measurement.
{"formula": "Zr5Ni2Sb", "space_group": "I4/mcm", "property": "Mössbauer parameters", "of": {"nucleus": "121Sb"}, "method": {"name": "r²SCAN", "program": "dft", "known_error": "In our tests its isomer shifts missed 16 measured ones by 0.5 mm/s on average, and its quadrupole couplings missed 83 measured ones of various elements, three of them Sb's, by 10% in the median."}, "notes": ["The parameters are for atoms at rest. Velocities are for the γ ray of 37.13 keV. The coupling is eQVzz, for the ground level's tabulated quadrupole moment Q of −543 mb (Stone, IAEA, INDC(NDS)-0833, 2021).", "The hyperfine field rests on the calculated magnetic order, leaves out its orbital and dipolar parts, and isn't given as a value. At Sb in Pd₂MnSb it was 15% too large (Phys. Rev. C 13, OSTI 7362589).", "The isomer shift is against InSb, from the density at the nucleus by a straight line that is fitted to the measured shifts of 16 sites. In our tests that line put InSb itself at +0.47 mm/s, and not at zero. How well it ranks similar crystals hasn't been tested.", "Spin–orbit coupling is left out, which can move the gradients at and beside Sb. In our tests it moved some heavy elements' by next to nothing, and Bi's in Bi₂Se₃ by over half.", "The gradients are those of the magnetic state, whose order, uneven filling of the orbitals or slight distortion can give a site a gradient or an asymmetry that the structure's symmetry forbids.", "The remaining notes are on the crystal's structure and ground state.", "r²SCAN can give a metal moments that are too large, or that the real one lacks, and can choose the wrong order."], "values": {"sites": {"Sb": {"isomer_shift_mm_per_s": 2.27, "quadrupole_coupling_mm_per_s": -1.28, "Vzz_1e21_V_per_m2": 2.91, "asymmetry": 0, "Vzz_axis": "along c (towards a neighbouring Zr)", "contact_hyperfine_field_T": null}}}, "structure": {"cell": {"a": 7.139, "c": 12.532}, "sites": [["Zr", "4c", 0, 0, 0], ["Zr", "16l", 0.157, 0.657, 0.1363], ["Ni", "8h", 0.3749, 0.8749, 0], ["Sb", "4a", 0, 0, 0.25]], "relaxed_in": "r²SCAN", "starting_structure": "a calculated one from the Alexandria database"}, "ground_state": {"method": "r²SCAN", "program": "dft", "energy_above_hull_meV_per_atom": 79, "magnetic_order": "antiferromagnetic"}, "notes_on_the_results": {"notes": ["At Sb the calculation gives a contact hyperfine field of zero.", "By Löwdin's projections, Sb's valence shell holds 1.49 s and 3.84 p electrons, of which the p orbital along the axis of Vzz holds 1.25 electrons, and the two across it 1.29 each on average. These counts move charge from anions to cations, so they compare only between sites with like neighbours, and to about 0.03 electron. In our tests an imbalance of under 0.2 electron followed the gradient poorly. In a few test crystals an s electron was worth about −19 mm/s of shift, and a p electron +1."]}, "run_times": {"this_property": ["r²SCAN single point with electric field gradients, 2 runs (32 atoms, spin-polarised): 64 s (96 k-points) and 1.8 min (150 k-points) on 16 vCPUs (Intel Xeon).", "r²SCAN single point (32 atoms, 144 k-points, spin-polarised): 3.2 min on 16 vCPUs (Intel Xeon).", "Together these used 98 vCPU-minutes."]}}